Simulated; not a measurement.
{"step": "ScCl3* + Al* → ScCl2* + AlCl*", "covered_by": "Al*, 19 in the cell, or 16.4 a nm²", "face": "Al₃Sc(111)", "about": "Part of a network of reactions for the thermal atomic layer deposition of Al3Sc on itself. The slab was cut from the crystal at rev-vdW-DF2's lattice (a = 4.094 Å), and is 7.3 Å thick, with its lowest 50% of atoms held and Al and Sc outermost. In rev-vdW-DF2 it had the lowest surface energy of 9 endings of 5 low-index faces that aren't polar, each in its smallest cell, at chemical potentials midway between those of the film's equilibria with its two neighbouring solids. In rev-vdW-DF2's tests of this slab with Cl, CO and an adatom, a finer k-mesh than the energies' moved an energy of adsorption by up to 0.03 eV (2.3%), a wider cell (where the site was the same) by 0.04 eV (2.8%), and more held layers by 0.11 eV (7.6%), where the percentages are of those energies' mean size.", "method": "Plane-wave PAW DFT in our DFT code. rev-vdW-DF2 made the structures and vibrations, from starts that learned potentials proposed, and r²SCAN+rVV10, optB88-vdW and RPBE are single points on those structures. optB88-vdW is close kin to rev-vdW-DF2, so their agreement shows little. RPBE has no dispersion, so it binds large fragments too weakly, to the slab and to each other. A star marks what is adsorbed. Energies are electronic, with no zero-point energy unless they say so. PET-MAD ran with D3 dispersion. The slab is Al48Sc16, with its lowest 32 atoms held, in a cell of 1.16 nm² by 27.5 Å, with a dipole correction. Its k-mesh is 2×2 shifted for structures and 3×3 shifted for energies, which are extrapolated from a Gaussian smearing of 0.2 eV. Each energy had a search for lower electronic states. rev-vdW-DF2's also tested for a magnet, and the other methods have spin only where it found one. In a bond or a structure the slab's atoms are marked (s) and the layer's (l), and z is from the slab's highest atom under the layer alone. Atoms count as bonded within 1.22 times the sum of their covalent radii plus 0.1 Å, and hollows of different stacking aren't told apart. Wavenumbers are with the slab held still, so by the reduced mass the stretch of a bond to one of its atoms is too low, by up to about half where that atom is much the lighter. The layer is held still too, so the stretch of a heavy atom's bond to one of its light atoms can be several times too low. The layer serves as the surface. Its atoms stay near their places in the lowest arrangement found in which all touch the slab, and none of the slab's moves by over about 1.8 Å. Each energy is taken against that layer alone. Whatever the equation names is added to the whole layer. Whether such a layer would form, or last at a process's temperature, isn't tested here. Each reactant and product is at its lowest found, in a cell of its own with the whole layer.", "the_layer_alone_in_rev-vdW-DF2": {"copies_by_their_bonds": {"Al to 2 Al and 1 Sc": 5, "Al to 1 Al": 5, "Al to 1 Al and 1 Sc": 4, "Al to 1 Sc": 2, "Al to 3 Al": 2, "Al to 2 Al": 1}, "contacts_of_bonding_length_between_copies": {"Al–Al": 57}}, "search": "The learned potential PET-MAD began 18 scans and 40 guesses with the bonds half made, and refined the lowest. DFT tried 1 of its lowest paths, and a lower one may exist. Moves between sites are taken to be faster than the step.", "known_errors": ["Against 15 barriers of small molecules on Ru, Rh, Ir and NiAl, derived from measurements (three are those of functionals that match molecular beams, one of them RPBE), the mean absolute error was 0.41 eV (46% of the mean size) in rev-vdW-DF2, 0.50 (55%) in r²SCAN+rVV10, 0.35 (39%) in optB88-vdW and 0.16 (18%) in RPBE. On average rev-vdW-DF2 put the 7 from the gas 0.56 eV (77%) too low, the 5 splittings on the surface 0.29 eV (31%) too low and the 3 recombinations 0.28 eV (22%) too high. In rev-vdW-DF2, 29 differences between them of over 0.2 eV (0.87 on average) were 58% off, and 86% had the right sign. So rev-vdW-DF2 missed our pass mark (0.2 eV and 25%, with differences under 50% off and 85% right in sign). RPBE met it. Trends between faces are barely tested. No measured case had a halogen, a precursor or a large ligand, or was on Mo or a silicide.", "In all 26 whole reactions that were checked against tabulated enthalpies (of metal halides, carbonyls and RuO₄), all four methods put the way from the gaseous precursor to the film too far uphill, by a mean 1.6 to 1.9 eV a molecule (47% to 57% of the mean size). Their spread doesn't show this error, and how it's shared among the steps is unknown.", "That check is of clean faces. Among spectators only two values were checked, water's binding among O on Ru and CO's barrier to burning among O on Rh (with 0.44 of a layer, against the measured 0.5), and the mean absolute error was 0.18 eV (20% of the mean size) in rev-vdW-DF2, 0.33 (37%) in r²SCAN+rVV10, 0.18 (21%) in optB88-vdW and 0.27 (30%) in RPBE. These are too few for a pass.", "A lower arrangement may exist. A fragment that is no step's reactant has seldom had such a start.", "Of 161 random states and tops on covered faces, a search twice as long from another seed found one lower by over 0.1 eV for 29 (18%), by 1.12 eV at most, and only a higher one for 25. It found one for 1 of the 2 that had none.", "In 14 random cases with no spin in the narrower cells, VASP's r²SCAN+rVV10 gave the saddles' heights over their two ends within 0.008 eV of this program's on average (1.0% of their mean size), and 0.04 eV at worst."], "outcome": "The top is a saddle that was converged on DFT's forces, with a negative curvature along its mode. DFT relaxations from its two sides gave the structures before and after it. Those could stop at 0.05 eV/Å, so either may be a shelf and no true minimum.", "top_above_the_reactants_eV": {"covered": {"rev-vdW-DF2": 0.7, "r²SCAN+rVV10": 0.82, "optB88-vdW": 0.7, "RPBE": 0.82, "range": "0.12 eV, 16% of their mean size (0.12 eV without RPBE)"}, "clean": {"rev-vdW-DF2": 0.93, "r²SCAN+rVV10": 0.94, "optB88-vdW": 0.96, "RPBE": 0.73}}, "rise_of_the_top_from_the_clean_face_eV": {"rev-vdW-DF2": 0.23, "r²SCAN+rVV10": 0.75, "optB88-vdW": 0.15, "RPBE": 0.33, "range": "0.60 eV, 164% of their mean size (0.60 eV without RPBE)", "signs": "agree"}, "rates": {"about": "By transition-state theory, at kT/h over the highest in free energy of the top and the two sides, with no tunnelling, diffusion or count of equivalent paths. Where two fragments meet, a constant is per site, and is to be multiplied by both coverages. The adsorbate's atoms vibrate harmonically on a rigid slab, with imaginary modes and those under 50 cm⁻¹ raised to that, which understates the entropy of what is loosely bound. They leave out the layer's own vibrations and the entropy of its arrangements. The products apart have no energy here, so no rise to them is counted.", "°C": [200, 300, 400], "forward": {"rev-vdW-DF2_zero_point_change_to_the_top_eV": -0.01, "rev-vdW-DF2_prefactor_over_the_top_at_300_°C_per_s": "1.1e+13", "log10_rate_constant_per_s": {"rev-vdW-DF2": [5.6, 6.9, 7.8], "r²SCAN+rVV10": [4.4, 5.9, 7.0], "optB88-vdW": [5.6, 6.9, 7.8], "RPBE": [4.3, 5.9, 7.0], "range": [1.3, 1.0, 0.8], "range_without_RPBE": [1.2, 1.0, 0.8]}}}, "in_rev-vdW-DF2": {"apart": {"ScCl3*": "Sc to 7 Al; Cl to 1 Al (×3)", "Al*": "Al to 4 Al"}, "along_the_path": {"before": {"eV_against_the_top_on_the_structures_mesh": -0.82, "parting_Sc1–Cl2_Å": 2.55, "forming_Cl2–Al5_Å": 4.17, "bonded": "Sc to 6 Al; Cl to 1 Al (×2); Al to 6 Al"}, "top": {"eV_against_the_top_on_the_structures_mesh": 0.0, "parting_Sc1–Cl2_Å": 4.53, "forming_Cl2–Al5_Å": 2.75, "bonded": "Sc to 6 Al; Cl to 1 Al (×2); Al to 6 Al"}, "after": {"eV_against_the_top_on_the_structures_mesh": -0.39, "parting_Sc1–Cl2_Å": 5.47, "forming_Cl2–Al5_Å": 2.15, "bonded": "Sc to 6 Al; Cl to 1 Al (×2); Al to 5 Al"}}, "at_the_top": {"bonds_to_the_slab_Å": {"Sc1–Al(l)": [2.81, 3.03, 3.06, 3.09, 3.16, 3.25], "Cl2–Al(l)": [2.26], "Cl4–Al(l)": [2.29], "Al5–Al(l)": [2.65, 2.68, 2.71, 2.75, 2.77, 3.09]}, "own_bonds_Å": {"Sc1–Cl3": 2.31, "Sc1–Cl4": 2.56, "Cl2–Al5": 2.75}, "bader_charge_e": -0.63, "bader_charges_e": {"Sc1": 1.5, "Cl2": -0.84, "Cl3": -0.67, "Cl4": -0.81, "Al5": 0.19}, "work_function_eV": {"the_layer_alone": 4.2, "with_it": 4.68}, "wavenumbers_cm-1": "73i 28 40 67 70 82 96 156 172 174 183 236 256 277 392", "structure_Å": "Sc1 0.00 0.00 4.49; Cl2 4.39 0.10 5.60; Cl3 -0.81 1.70 5.83; Cl4 0.61 -2.20 5.64; Al5 6.38 -0.70 3.88; Al(l) 8.89 -1.73 3.95; Al(l) 1.50 1.83 2.40; Al(l) 1.89 -0.89 2.22; Al(l) -1.13 1.81 2.30; Al(l) -0.93 -0.98 2.02; Al(l) 0.45 -2.81 3.44; Al(l) 3.68 0.76 3.56; Al(l) 5.88 1.21 2.07; Al(l) 6.88 -2.86 2.23; Al(l) 4.58 -1.32 2.04; Al(l) 8.33 0.21 2.13"}}, "notes": ["The equation's Al* is a further atom on the whole layer, which is often bound more weakly than the layer's own, and its coverage isn't the layer's. Handing the same piece to the layer's own atoms is another step, the plain splitting."], "doubts": ["Some of these results are doubtful; see the notes after them."], "notes_on_the_results": {"doubts": ["ScCl3* moves distant atoms of the slab or the layer by up to 0.76 Å, so its energy may include a change of the face itself.", "Al* moves distant atoms of the slab or the layer by up to 1.29 Å, so its energy may include a change of the face itself.", "In rev-vdW-DF2 2 of 4 starts of Al* didn't stay as they were. The lowest of those moved an atom of the surface by 1.8 Å, 0.05 eV below the given state, which may be short-lived.", "The top moves an atom of the slab or the layer by 1.54 Å, so it doesn't simply lie on the face as that was cut."]}, "run_times": ["a search for a fragment's layers with the learned potential PET-MAD (84 atoms): 1,716 s on 16 vCPUs (AMD EPYC).", "anneals by molecular dynamics, and relaxations with a learned potential, and not DFT (83 atoms): 96 s on one shared H100.", "relaxations with a learned potential, and not DFT (83 atoms): 1 s on one shared H100.", "rev-vdW-DF2 relaxation of a slab in our DFT code, 5 runs (83 atoms): 60 to 122 s each on 16 vCPUs (AMD EPYC, Intel Xeon).", "rev-vdW-DF2 single point on a slab in our DFT code, with a search for lower electronic states, 4 runs (83 to 88 atoms): 43 to 574 s each on 16 vCPUs (AMD EPYC, Intel Xeon).", "a search for a fragment's poses with the learned potential PET-MAD (87 atoms): 687 s on 16 vCPUs (AMD EPYC).", "a search for a step's saddles with the learned potential PET-MAD (88 atoms): 2,687 s on 16 vCPUs (Intel Xeon).", "rev-vdW-DF2 search for a saddle and its ends in our DFT code, with the learned potential PET-MAD choosing the steps (88 atoms): 418 s on 16 vCPUs (AMD EPYC).", "r²SCAN+rVV10 single point on a slab in our DFT code, with a search for lower electronic states, 2 runs (83 to 88 atoms): 86 to 122 s each on 16 vCPUs (AMD EPYC, Intel Xeon).", "optB88-vdW single point on a slab in our DFT code, with a search for lower electronic states, 2 runs (83 to 88 atoms): 35 to 40 s each on 16 vCPUs (AMD EPYC).", "RPBE single point on a slab in our DFT code, with a search for lower electronic states, 2 runs (83 to 88 atoms): 23 to 32 s each on 16 vCPUs (AMD EPYC).", "rev-vdW-DF2 force constants of an adsorbate by finite differences in our DFT code (88 atoms): 635 s on 16 vCPUs (Intel Xeon)."]}